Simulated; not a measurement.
{"formula": "Sr2CdAs2", "space_group": "Cmc2_1", "property": "band gap under pressure", "method": {"name": "r²SCAN+rVV10, from cells of slightly less and more volume with the shape and atoms relaxed, at 0 K", "program": "dft", "known_error": "In our tests of r²SCAN on nine mostly stiff crystals without moments, the gap's dE/d ln V was on average 1.0 eV from the measured one and its dE/dP 7 meV per GPa, though a soft crystal's error per GPa can be many times that."}, "caution": "The crystal's structure or ground state is in some doubt; see the notes after the results.", "values": {"gap_slope_with_pressure_meV_per_GPa": 66.2, "gap_slope_with_log_volume_eV": -2.89, "least_direct_gap_slope_with_log_volume_eV": -2.89, "hydrostatic_bulk_modulus_GPa": 43.7}, "structure": {"cell": {"a": 4.446, "b": 16.887, "c": 7.595}, "sites": [["Sr", "4a", 0, 0.0344, 0], ["Sr", "4a", 0, 0.203, 0.3416], ["Cd", "4a", 0, 0.4044, 0.1565], ["As", "4a", 0, 0.1752, 0.7485], ["As", "4a", 0, 0.437, 0.7938]], "relaxed_in": "r²SCAN+rVV10", "starting_structure": "a measured one from the Crystallography Open Database"}, "ground_state": {"method": "r²SCAN+rVV10", "program": "dft", "energy_above_hull_meV_per_atom": 0, "band_gap_eV": 0.98, "magnetic_order": "none"}, "notes_on_the_results": {"notes": ["With 2% less and more volume (steps of 0.02 in ln V), and the shape and atoms relaxed, the pressure changes by +0.91 and −0.84 GPa, which is a bulk modulus of 43.7 GPa. Each 1% of volume changes a by 0.20%, b by 0.28% and c by 0.52%.", "The r²SCAN+rVV10 gap changes by +56 meV when squeezed and by −60 meV when stretched, so dE/d ln V is −2.89 eV and dE/dP is 66.2 meV per GPa.", "The gap stays direct, so the least direct gap has nearly the same slope.", "The remaining notes are on the crystal's structure and ground state.", "At its size, the gap in r²SCAN+rVV10 is typically 20 to 40% too narrow, by our tests, and can be under half the real one."]}, "run_times": {"this_property": ["r²SCAN+rVV10 relaxation in a fixed cell, 6 runs (10 atoms, 160 k-points): from 14 s (1 step) to 29 s (4 steps) on 16 vCPUs (AMD EPYC), summing to 2.2 min.", "r²SCAN+rVV10 single point with band energies, 3 runs (10 atoms): from 21 s (45 k-points, bands at 26 k-points) to 27 s (80 k-points, bands at 30 k-points) on 4 vCPUs (AMD EPYC), summing to 74 s.", "Together these used 40 vCPU-minutes."]}}